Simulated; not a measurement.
{"formula": "Ba5Ga6O14", "space_group": "Cmc2_1", "property": "orbital make-up of the electronic states", "method": {"name": "r²SCAN, with Löwdin's projections of the states", "program": "our DFT code", "known_error": "In our tests on 61 crystals, our DFT code and VASP agreed within 0.05 eV on a centre and 1 point on a share nine times in ten, but another choice of orbitals often changes a share by 10 to 60% of itself, and typically moves a centre by 0.1 eV, or by 0.3 for an early metal's d and 0.7 for a metal's p."}, "notes": ["Our DFT code projects the states on free atoms' orbitals, made orthogonal by Löwdin's method, and our own script averages over energy, so counts and shares are approximate.", "A shell's centre is the mean energy of the middle 80% of its filled states, over all its element's atoms, and its marks are the means around their 10% and 90% points. Its count includes its share of the bonds, so a formally empty shell has one too.", "What a shell has below the lowest energy that is counted, as in the 2s bands of N, O and F, is left out, so its count can be short.", "Energies are from the valence-band top, and states are counted down to −12 eV, or −17 for Ba 5p and Ga 4s. A shell may have gaps between its marks, so its centre is a mean and needn't be a level. Weight in a distant band can pull a mark far out, and the centre too.", "The shares of the highest filled and the lowest empty state are means over any states that are degenerate with them. Those within 0.3 eV can differ, since a flatter band nearby can outweigh that state.", "The empty d shell of Ba is projected on for the shares, and not for the counts.", "The d shell of Ba is wide enough to take in part of the neighbours' states, so its weight in the filled states can be too high.", "These states are calculated without spin–orbit coupling, which would split Ba 5p.", "The remaining notes are on the crystal's structure and ground state.", "The gap in r²SCAN is typically 20 to 30% too narrow, by our tests."], "caution": "Some of these results are doubtful; see the notes after them.", "structure": {"cell": {"a": 12.083, "b": 11.72, "c": 11.445}, "sites": [["Ba", "4a", 0, 0.0113, 0], ["Ba", "8b", 0.1433, 0.3345, 0.0407], ["Ba", "8b", 0.1539, 0.3652, 0.4706], ["Ga", "4a", 0, 0.1987, 0.2796], ["Ga", "4a", 0, 0.4922, 0.7584], ["Ga", "8b", 0.1364, 0.1545, 0.7362], ["Ga", "8b", 0.2413, 0.0959, 0.2573], ["O", "4a", 0, 0.1615, 0.6653], ["O", "4a", 0, 0.1936, 0.1234], ["O", "4a", 0, 0.355, 0.3132], ["O", "4a", 0, 0.494, 0.5995], ["O", "8b", 0.128, 0.4428, 0.8367], ["O", "8b", 0.127, 0.1434, 0.3569], ["O", "8b", 0.1504, 0.151, 0.8935], ["O", "8b", 0.2056, 0.0261, 0.6616], ["O", "8b", 0.2183, 0.2764, 0.6709]], "relaxed_in": "r²SCAN", "starting_structure": "a calculated one from the Materials Project"}, "values": {"filled_shells": {"Ba 5p": {"electrons_per_atom": 5.9, "centre_eV": -10.34, "lower_mark_eV": -11.1, "upper_mark_eV": -9.0}, "Ga 4s": {"electrons_per_atom": 0.5, "centre_eV": -5.05, "lower_mark_eV": -7.9, "upper_mark_eV": -3.6}, "Ga 4p": {"electrons_per_atom": 0.8, "centre_eV": -2.8, "lower_mark_eV": -5.3, "upper_mark_eV": -1.6}, "O 2p": {"electrons_per_atom": 5.1, "centre_eV": -1.63, "lower_mark_eV": -4.3, "upper_mark_eV": -0.3}}, "shares_within_0.3_eV_of_the_valence_band_top_percent": {"O 2p": 91, "Ba 5d": 3, "Ga 4p": 1, "the rest": 5}, "shares_within_0.3_eV_of_the_conduction_band_bottom_percent": {"Ga 4s": 19, "O 2p": 9, "Ba 5d": 4, "Ga 4p": 3, "the rest": 65}, "shares_of_the_highest_filled_state_percent": {"O 2p": 91, "Ba 5d": 2, "Ga 4p": 1, "the rest": 7}, "shares_of_the_lowest_empty_state_percent": {"Ga 4s": 19, "O 2p": 6, "Ba 5d": 3, "Ga 4p": 2, "the rest": 70}}, "ground_state": {"method": "r²SCAN", "program": "our DFT code", "energy_above_hull_meV_per_atom": 42, "magnetic_order": "none"}, "notes_on_the_results": {"notes": ["The highest energy at which Ba 5p holds most of the states is −9.66 eV, and the next band begins 3.35 eV above that.", "The rest of the states lies in shells that aren't named, such as most elements' outer s, or in no orbital, as between the atoms. At the conduction-band bottom it is so large that the named shells are a poor description. Most metals' empty p shells aren't projected on, so their neighbours' counts and shares take in part of that weight."]}, "run_times": {"this_property": ["Our DFT code, r²SCAN single point with density of states, 2 runs (50 atoms, 3×3×3 k-mesh, 245-point k-mesh for the density of states): 5.0 to 5.4 min each on 16 vCPUs (AMD EPYC).", "Of these, the runs added for the analysis of the shells (methods run: r²SCAN) used 86 vCPU-minutes.", "Of these, the runs added for the analysis of the band edges (methods run: r²SCAN) used 81 vCPU-minutes.", "A calculation may also rest on runs that weren't added for it."]}}